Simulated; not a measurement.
{"formula": "YSc3Ir2", "space_group": "Pmc2_1", "property": "optical response and colour of a metal", "method": {"name": "r²SCAN", "program": "dft", "known_error": "In our tests on 21 metals, its reflectance near 633 nm missed the measured one by 4 percentage points in the median, but by 19 to 28 in copper, TiN and AuAl₂, and in an earlier test by 38 in VN."}, "notes": ["The spectrum is that of independent particles, without local fields or spin–orbit coupling. The free electrons' damping isn't calculated, but taken as 0.1 eV. The transitions between bands are smeared by 0.1 eV, and their lifetimes, which would smooth peaks and dips, are left out.", "A reflectance is a flat surface's at normal incidence, and the colour is that of its mirror reflection in daylight. They and ε are means over polarisations. The film is free-standing and has that mean ε, and the sunlight is AM1.5G. The sphere is far smaller than the wavelength, and a value for a range is a mean over photon energy. The dip is the lowest clear local minimum from 390 to 750 nm, and its place is only rough.", "The lowest plasmon is taken as the first energy at which ε₁ rises through zero with an ε₂ under 2, or under 5 if that zero is sharp. The strongest peak of energy loss can lie far higher. Over 8 eV ε₁ often grazes zero, so the plasmon can be many eV wide, and another zero could have counted. Its energy hasn't been tested against measurement."], "structure": {"cell": {"a": 4.186, "b": 8.624, "c": 6.963}, "sites": [["Y", "2a", 0, 0.0787, 0], ["Sc", "2a", 0, 0.3303, 0.3655], ["Sc", "2b", 0.5, 0.1924, 0.6529], ["Sc", "2b", 0.5, 0.4151, 0.0225], ["Ir", "2a", 0, 0.3578, 0.7619], ["Ir", "2b", 0.5, 0.1518, 0.27]], "relaxed_in": "r²SCAN", "starting_structure": "a calculated one from the Alexandria database"}, "values": {"unscreened_plasma_energy_of_free_electrons_eV": 1.95, "least_unscreened_plasma_energy_over_polarisations_eV": 1.86, "polarisation_of_plasmon_and_onset": "along a", "lowest_plasmon_eV": 12.45, "interband_onset_eV": null, "reflectance_percent": {"450 nm": 46, "550 nm": 45, "633 nm": 47, "650 nm": 48}, "permittivity_at_633_nm": {"ε1": 2.9, "ε2": 16}, "dip_in_reflectance": {"wavelength_nm": 400, "reflectance_percent": 44}, "interband_ε2": {"0.5 eV": 55, "0.75 eV": 36, "1 eV": 27, "1.25 eV": 21, "1.5 eV": 25, "2 eV": 16, "3 eV": 14, "5 eV": 9.2}, "colour_CIELAB": {"L*": 73, "a*": 2, "b*": -1, "C*": 2}, "sunlight_absorbed_by_an_opaque_piece_percent": 48, "daylight_through_a_10_nm_film_percent": 29, "width_of_hyperbolic_range_eV": 0.0, "absorption_of_a_small_sphere_in_water_um2_per_um3": {"400 to 700 nm": 14, "700 to 1350 nm": 5.6}, "mean_interband_ε2_from_800_to_2500_nm": 30}, "ground_state": {"method": "r²SCAN", "program": "dft", "energy_above_hull_meV_per_atom": 22, "magnetic_order": "none"}, "notes_on_the_results": {"notes": ["The free electrons' plasma energy is 1.95 eV (2.1 along a, 1.9 along b and 1.9 along c). The plasmon is given for light polarised along a, where the crystal conducts best. That polarisation's ε₁ first rises through zero at 1.01 eV, but with an ε₂ of 28 that is too damped to count as a plasmon. The lowest zero that is sharp, or has little loss, is the plasmon at 12.45 eV.", "For light polarised along a, the ε₂ of the transitions between bands is already over 1 at 0.3 eV, the lowest energy that is looked at, so no onset is given. A clear window, in which it stays under 1 just above the plasmon, is looked for only where the plasmon lies under 5 eV.", "At 633 nm, depending on the polarisation, it reflects 49% along a, 42% along b and 51% along c, a contrast of 9 points.", "The absorption of a small sphere of it in water has no strong, clear peak between 0.5 and 5 eV, but rises to 57 μm² per μm³ by 5 eV. The sphere's plasmon needs ε₁ near −3.5 and a small ε₂.", "From 0.51 eV to 1.01 eV, ε₁ is negative for one polarisation and positive for another, and that is the widest of several such stretches. But to count as hyperbolic it has to be larger in size than ε₂ in both, and no such range is 0.05 eV wide. Within that stretch it comes nearest at 0.68 eV, where ε is −12 + 41i along a, −3.8 + 39i along b and 9.5 + 42i along c."]}, "run_times": {"this_property": ["r²SCAN single point with independent-particle optics (12 atoms, 240 k-points, 120-point k-mesh for the optics, 212 bands, k·p interpolation between the k-points): 3.1 min on 4 vCPUs (AMD EPYC)."]}}